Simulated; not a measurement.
{"formula": "Mn3Pd12Sb", "space_group": "P4/mmm", "property": "Bader charges", "method": {"name": "r²SCAN, with Bader's analysis of the density", "program": "our DFT code", "known_error": "In our tests on over 100 crystals, our DFT code's and VASP's mean charges of an element differed by 0.01 e in the median, and by about 0.3 e at most, in perchlorates, where our DFT code's match a calculation with all the electrons."}, "notes": ["Sites are numbered by element in the order of the structure's list, and are given only where an element's atoms differ by 0.05 e or more.", "A Bader charge is not an oxidation state: in a salt it's usually smaller, and in an alloy it also counts how the atoms share the space.", "Our own script averages the atoms' charges, and gives any maximum of the density on a bond between two like atoms of a non-metal or metalloid to those atoms.", "Electrons between the atoms, as in an electride, count as an atom's unless the density has a maximum there.", "The values leave out spin–orbit coupling.", "The remaining notes are on the crystal's structure and ground state.", "r²SCAN can give a metal moments that are too large, or that the real one lacks, and can choose the wrong order."], "caution": "The crystal's structure or ground state is in some doubt; see the notes after the results.", "structure": {"cell": {"a": 3.945, "c": 15.621}, "sites": [["Mn", "1a", 0, 0, 0], ["Mn", "2g", 0, 0, 0.2449], ["Pd", "1c", 0.5, 0.5, 0], ["Pd", "1d", 0.5, 0.5, 0.5], ["Pd", "2h", 0.5, 0.5, 0.2466], ["Pd", "4i", 0, 0.5, 0.1227], ["Pd", "4i", 0, 0.5, 0.3703], ["Sb", "1b", 0, 0, 0.5]], "relaxed_in": "r²SCAN", "starting_structure": "a calculated one from the Alexandria database"}, "values": {"mean_charges_e": {"Mn": 0.97, "Pd": -0.3, "Sb": 0.69}, "charges_of_unlike_sites_e": {"Pd1": -0.3, "Pd2": -0.24, "Pd3": -0.31, "Pd4": -0.33, "Pd5": -0.27}, "mean_basin_volumes_Å3": {"Mn": 10.9, "Pd": 16.1, "Sb": 16.6}}, "ground_state": {"method": "r²SCAN", "program": "our DFT code", "energy_above_hull_meV_per_atom": 9, "magnetic_order": "ferromagnetic", "kind_of_order_is_decided_in_this_method": false}, "notes_on_the_results": {"notes": ["The remaining notes are on the crystal's structure and ground state.", "The magnetic order is undecided, since the lowest states are too close to rank with confidence."]}, "run_times": {"this_property": ["Our DFT code, r²SCAN single point with Bader charges (16 atoms, 1,152 k-points, spin-polarised): 3.0 min on 16 vCPUs (Intel Xeon)."]}}